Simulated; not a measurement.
{"formula": "Li2ZnS2", "space_group": "P3m1", "property": "Bader charges", "method": {"name": "r²SCAN, with Bader's analysis of the density", "program": "our DFT code", "known_error": "In our tests on over 100 crystals, our DFT code's and VASP's mean charges of an element differed by 0.01 e in the median, and by about 0.3 e at most, in perchlorates, where our DFT code's match a calculation with all the electrons."}, "notes": ["Sites are numbered by element in the order of the structure's list, and are given only where an element's atoms differ by 0.05 e or more.", "A Bader charge is not an oxidation state: in a salt it's usually smaller, and in an alloy it also counts how the atoms share the space.", "Our own script averages the atoms' charges, and gives any maximum of the density on a bond between two like atoms of a non-metal or metalloid to those atoms.", "The remaining notes are on the crystal's structure and ground state.", "The gap in r²SCAN is typically 20 to 30% too narrow, by our tests."], "values": {"mean_charges_e": {"Li": 0.89, "Zn": 0.9, "S": -1.34}, "charges_of_unlike_sites_e": {"S1": -1.17, "S2": -1.51}, "mean_basin_volumes_Å3": {"Li": 3.6, "Zn": 13.3, "S": 31.1}}, "structure": {"cell": {"a": 3.881, "c": 6.333}, "sites": [["Li", "1a", 0, 0, 0], ["Li", "1b", "1/3", "2/3", 0.2938], ["Zn", "1c", "2/3", "1/3", 0.7289], ["S", "1a", 0, 0, 0.6033], ["S", "1c", "2/3", "1/3", 0.1011]], "relaxed_in": "r²SCAN", "starting_structure": "a calculated one, made by putting other elements into a structure from the Materials Project or the Crystallography Open Database and relaxing it with the learned potential PET-OMat"}, "ground_state": {"method": "r²SCAN", "program": "our DFT code", "energy_above_hull_meV_per_atom": 42, "magnetic_order": "none"}, "run_times": {"this_property": ["Our DFT code, r²SCAN single point with Bader charges (5 atoms, 576 k-points): 13 s on 4 vCPUs (Intel Xeon)."]}}